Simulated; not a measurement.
{"formula": "Sc3Ru2Cd", "space_group": "P4/mmm", "property": "relaxed structure and formation energy", "method": {"name": "r²SCAN", "program": "our DFT code", "known_error": "On alloys and other crystals with few anions or none in our tests, it missed measured formation enthalpies by 0.05 eV per atom and volumes by 1.5% on average. Its competing phases and elements may have used any of our builds. Put on one zero, their energies agreed within 0.13 meV per atom in nine of ten, but about one magnetic run in fifty ended in another state."}, "notes": ["A learned potential took the relaxation's first steps, and DFT finished it. No distortion of lower symmetry was looked for, except any that an order of spins or orbitals brings, so the crystal may be unstable against one.", "The hull is built from a list of measured and predicted phases of these elements, in the same method. Most of those were relaxed by a learned potential and then loosely by DFT, which in a few left the potential's cell as it was.", "In our tests the cohesive energies of 22 transition metals missed by 0.4 eV per atom on average, and a compound carries its elements' errors in proportion.", "The states at the Fermi level are averaged over about 0.1 eV.", "A label such as Sc1 counts that element's sites, in the structure's order.", "The formation energy is relative to hcp Sc (ferromagnetic in r²SCAN, unlike the real metal; the moments lower that metal by about 40 meV per Sc atom), hcp Ru and hcp Cd.", "Our list of phases has no other structure of this formula, so none was compared."], "structure": {"cell": {"a": 3.247, "c": 10.355}, "sites": [["Sc", "1a", 0, 0, 0], ["Sc", "2g", 0, 0, 0.2977], ["Ru", "2h", 0.5, 0.5, 0.1574], ["Cd", "1d", 0.5, 0.5, 0.5]], "relaxed_in": "r²SCAN", "before_relaxation": {"source": "a calculated one, made by putting other elements into a structure from the Materials Project or the Crystallography Open Database and relaxing it with the learned potential PET-OMat", "space_group": "P4/mmm", "cell": {"a": 3.245, "c": 10.625}, "sites": [["Sc", "1a", 0, 0, 0], ["Sc", "2g", 0, 0, 0.2934], ["Ru", "2h", 0.5, 0.5, 0.1556], ["Cd", "1d", 0.5, 0.5, 0.5]]}}, "values": {"formation_energy_eV_per_atom": -0.567, "energy_above_hull_meV_per_atom": 0, "cohesive_energy_eV_per_atom": 4.86, "band_gap_eV": 0.0, "states_at_fermi_level_per_eV_per_atom": 0.59, "unenhanced_sommerfeld_coefficient_mJ_per_K2_per_mol_of_atoms": 1.39, "density_g_per_cm3": 6.84, "volume_Å3_per_atom": 18.2, "magnetic_order": "none", "dimensions_of_bonding": 3, "is_polar": false, "nearest_neighbours_Å": {"Sc–Ru": 2.72, "Sc–Cd": 3.11}, "neighbours": {"Sc1": "8 Ru at 2.82 Å and 6 Sc (2 at 3.08 and 4 at 3.25 Å)", "Sc2": "4 Ru at 2.72 Å, 5 Sc (1 at 3.08 and 4 at 3.25 Å) and 4 Cd at 3.11 Å", "Ru": "8 Sc (4 at 2.72 and 4 at 2.82 Å) and 5 Ru (4 at 3.25 and 1 at 3.26 Å)", "Cd": "8 Sc at 3.11 Å and 4 Cd at 3.25 Å"}, "shortest_distances_of_other_pairs_Å": {"Ru–Cd": 3.55}, "lowest_mixture_of_other_formulas": [{"formula": "Sc5Ru4Cd", "space_group": "P4/mmm", "share_of_atoms": 0.556, "formation_energy_eV_per_atom": -0.566, "structure_is_from": "OQMD"}, {"formula": "Sc2RuCd", "space_group": "P4/mmm", "share_of_atoms": 0.444, "formation_energy_eV_per_atom": -0.542, "structure_is_from": "Alexandria"}], "energy_above_that_mixture_meV_per_atom": -11}, "repeats": [{"of": "relaxation and ground state", "report": ["VASP relaxed Sc₃Ru₂Cd again in r²SCAN, from our DFT code's structure but with its own starting spins, with VASP's own PAW files and energies of the elements. Our DFT code's values are in brackets.", "It has space group P4/mmm, with a = 3.242 Å (3.247 Å), c = 10.412 Å (10.355 Å), and no atom shifted by more than 0.013 Å within the cell.", "Formation energy: −0.567 eV per atom (−0.567).", "Volume: 18.23 Å³ per atom (18.20).", "Gap: 0.00 eV (0.00)."], "run_times": {"this_calculation": ["The learned potential PET-OMat, finite-difference Hessian to precondition DFT's relaxation, 2 runs (6 atoms): 6 to 9 s each on 4 vCPUs (AMD EPYC)."]}}], "notes_on_the_results": {"notes": ["The relaxed crystal is itself among the listed phases, one from OQMD.", "No lower state came from starting with parallel or opposed spins."]}, "run_times": {"relaxation_and_ground_state": ["The learned potential PET-MAD, first guess at the structure, which DFT may not use (6 atoms): 9 s on 4 vCPUs (Intel Xeon).", "Our DFT code, r²SCAN single point, 11 runs: from 8 s (6 atoms, 288 k-points, light settings) to 24 s (12 atoms, 144 k-points, spin-polarised, light settings) on 4 vCPUs (Intel Xeon), summing to 3.0 min.", "Our DFT code, r²SCAN relaxation (6 atoms, 384 k-points, 6 steps): 36 s on 4 vCPUs (Intel Xeon).", "Our DFT code, r²SCAN relaxation (6 atoms, 768 k-points, 4 steps): 7 s on 16 vCPUs (Intel Xeon).", "Our DFT code, r²SCAN single point with band energies (6 atoms, 392 k-points, bands at 205 k-points): 22 s on 4 vCPUs (Intel Xeon).", "Together these used 18 vCPU-minutes."]}}